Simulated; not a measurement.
{"formula": "Y2TiRh4Ge3", "space_group": "P-4m2", "property": "electric field gradients and quadrupole couplings", "method": {"name": "r²SCAN", "program": "dft", "known_error": "In our tests on 74 crystals, 83 quadrupole couplings of various elements lay typically 10% from the measured ones, and within 25% four times in five, though small ones can be far off."}, "notes": ["The gradients are for atoms at rest. Vzz is the tensor's principal value of largest size. A coupling is the size of eQVzz/h, for the isotope's tabulated quadrupole moment Q (Stone, IAEA, INDC(NDS)-0833, 2021). A site's number counts its element's sites in the structure's order."], "caution": "Some of these results are doubtful; see the notes after them.", "structure": {"cell": {"a": 4.068, "c": 10.657}, "sites": [["Y", "2g", 0, 0.5, 0.2603], ["Ti", "1a", 0, 0, 0], ["Rh", "1c", 0.5, 0.5, 0.5], ["Rh", "1d", 0, 0, 0.5], ["Rh", "2g", 0, 0.5, 0.8581], ["Ge", "1b", 0.5, 0.5, 0], ["Ge", "2g", 0, 0.5, 0.6287]], "relaxed_in": "r²SCAN", "starting_structure": "a calculated one from the Alexandria database"}, "values": {"sites": {"Y": {"Vzz_1e21_V_per_m2": 2.82, "asymmetry": 0.4}, "Ti": {"Vzz_1e21_V_per_m2": 1.52, "asymmetry": 0.0, "Vzz_axis": "along c", "isotope": "49Ti", "quadrupole_coupling_size_MHz": 9.1, "highest_NQR_line_MHz": 1.95}, "Rh1": {"Vzz_1e21_V_per_m2": 3.68, "asymmetry": 0.0}, "Rh2": {"Vzz_1e21_V_per_m2": 4.77, "asymmetry": 0.0}, "Rh3": {"Vzz_1e21_V_per_m2": 15.6, "asymmetry": 0.33}, "Ge1": {"Vzz_1e21_V_per_m2": 2.33, "asymmetry": 0.0, "isotope": "73Ge", "quadrupole_coupling_size_MHz": 11.0, "highest_NQR_line_MHz": 1.84}, "Ge2": {"Vzz_1e21_V_per_m2": -4.74, "asymmetry": 0.32, "isotope": "73Ge", "quadrupole_coupling_size_MHz": 22.4, "highest_NQR_line_MHz": 3.71}}}, "ground_state": {"method": "r²SCAN", "program": "dft", "energy_above_hull_meV_per_atom": 21, "magnetic_order": "none"}, "notes_on_the_results": {"notes": ["At Y, Rh1, Rh2, Rh3, Ge1 and Ge2, a coarser mesh of k-points may change the gradient by up to a quarter, or by 0.04 × 10²¹ V/m² where it is small."]}, "run_times": {"this_property": ["r²SCAN single point with electric field gradients (10 atoms, 2,250 k-points): 25 s on 16 vCPUs (AMD EPYC).", "r²SCAN single point with electric field gradients (10 atoms, 1,024 k-points): 50 s on 4 vCPUs (AMD EPYC).", "Together these used 10 vCPU-minutes."]}}